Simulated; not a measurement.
{"formula": "Ca2ScNbO6", "space_group": "C2/m", "property": "electric field gradients and quadrupole couplings", "method": {"name": "r²SCAN", "program": "dft", "known_error": "In our tests on 74 crystals, 83 quadrupole couplings of various elements lay typically 10% from the measured ones, and within 25% four times in five, though small ones can be far off."}, "notes": ["The gradients are for atoms at rest. Vzz is the tensor's principal value of largest size. A coupling is the size of eQVzz/h, for the isotope's tabulated quadrupole moment Q (Stone, IAEA, INDC(NDS)-0833, 2021). A site's number counts its element's sites in the structure's order.", "The remaining notes are on the crystal's structure and ground state.", "In a wide-gap oxide of Ti, V, Nb, Ta, Mo or W, the gap in r²SCAN is typically 0 to 15% below the measured edge of absorption, by our tests."], "caution": "Some of these results are doubtful; see the notes after them.", "structure": {"cell": {"a": 9.614, "b": 5.618, "c": 5.579, "beta": 125.16}, "sites": [["Ca", "4i", 0.2494, 0, 0.7284], ["Sc", "2a", 0, 0, 0], ["Nb", "2d", 0, 0.5, 0.5], ["O", "4i", 0.2585, 0, 0.1526], ["O", "8j", 0.0588, 0.2546, 0.316]], "relaxed_in": "r²SCAN", "starting_structure": "a calculated one from the Alexandria database"}, "values": {"sites": {"Ca": {"Vzz_1e21_V_per_m2": -2.82, "asymmetry": 0.5, "isotope": "43Ca", "quadrupole_coupling_size_MHz": 2.79, "highest_NQR_line_MHz": 0.582}, "Sc": {"Vzz_1e21_V_per_m2": -1.3, "asymmetry": 0.5, "isotope": "45Sc", "quadrupole_coupling_size_MHz": 6.91, "highest_NQR_line_MHz": 1.44}, "Nb": {"Vzz_1e21_V_per_m2": -2.09, "asymmetry": 0.59, "Vzz_axis": "at 52° to its shortest bond (to O)", "isotope": "93Nb", "quadrupole_coupling_size_MHz": 16.1, "highest_NQR_line_MHz": 2.61}, "O1": {"Vzz_1e21_V_per_m2": -0.97, "asymmetry": 0.9, "isotope": "17O", "quadrupole_coupling_size_MHz": 0.599, "highest_NQR_line_MHz": 0.161}, "O2": {"Vzz_1e21_V_per_m2": 0.91, "asymmetry": 0.09, "isotope": "17O", "quadrupole_coupling_size_MHz": 0.561, "highest_NQR_line_MHz": 0.168}}}, "ground_state": {"method": "r²SCAN", "program": "dft", "energy_above_hull_meV_per_atom": 23, "magnetic_order": "none"}, "notes_on_the_results": {"notes": ["By Löwdin's projections, Nb's d orbitals hold 3.07 electrons, and dxy + dx²−y² − (dxz + dyz)/2 − dz² is 0.00, with z along the axis of Vzz. These counts move charge from anions to cations, so they compare only between sites with like neighbours, and to about 0.03 electron. A positive imbalance makes Vzz more positive, but uneven p orbitals, which aren't counted, often outweigh it.", "Where the asymmetry is near 1, Vzz's sign and axis say little.", "The remaining notes are on the crystal's structure and ground state.", "The crystal lies 23 meV per atom above another structure of this formula, one from the Materials Project in space group P2_1/c."]}, "run_times": {"this_property": ["r²SCAN single point with electric field gradients (10 atoms, 300 k-points): 14 s on 4 vCPUs (AMD EPYC).", "r²SCAN single point (10 atoms, 300 k-points): 16 s on 4 vCPUs (AMD EPYC).", "Together these used 2.0 vCPU-minutes."]}}